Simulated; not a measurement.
{"formula": "Ag2HgSnSe2S2", "space_group": "Fmm2", "property": "dielectric response", "method": {"name": "r²SCAN perturbation theory for the field, and r²SCAN+rVV10 finite displacements for the vibrations, at 0 K", "program": "dft", "known_error": "In our tests against measurements, in r²SCAN, electronic permittivities were typically 5% off (81 crystals)."}, "notes": ["HSE06, or a U, can also open a gap in a crystal that is really a metal, and an insulator's response then doesn't apply to it.", "The remaining notes are on the crystal's structure and ground state.", "The ground state's two gaps alone don't show whether spin–orbit coupling has inverted the bands.", "r²SCAN+rVV10 puts Cu's and Ag's filled d levels too high, so such a compound's gap is typically 0.6 to 1.1 eV too narrow, and can close."], "structure": {"cell": {"a": 8.166, "b": 8.421, "c": 12.063}, "sites": [["Ag", "8b", 0.25, 0.25, 0], ["Hg", "4a", 0, 0, 0.2337], ["Sn", "4a", 0, 0, 0.734], ["Se", "8c", 0, 0.2415, 0.8607], ["S", "8d", 0.2375, 0, 0.6119]], "relaxed_in": "r²SCAN+rVV10", "starting_structure": "a calculated one from the Open Quantum Materials Database"}, "values": {"static_permittivity": null, "electronic_permittivity": null, "ionic_permittivity": null, "refractive_index": null, "principal_refractive_indices": null, "birefringence": null, "reflectance_below_the_gap": null, "electronic_polarisability_Å3_per_formula_unit": null, "static_permittivity_tensor": null, "electronic_permittivity_tensor": null, "born_charges_e": null, "infrared_active_frequencies_cm-1": null, "permittivity_that_each_adds": null, "other_optical_frequencies_cm-1": null, "highest_polar_longitudinal_frequency_cm-1": null}, "ground_state": {"method": "r²SCAN+rVV10", "program": "dft", "energy_above_hull_meV_per_atom": 33, "magnetic_order": "none"}, "notes_on_the_results": {"notes": ["No permittivity is given. In r²SCAN+rVV10 the crystal has no gap, so it screens a steady field completely.", "The crystal has no gap in r²SCAN+rVV10, and a separate run found one of 0.59 eV in HSE06. Band gap in HSE06, with spin–orbit coupling: 0.57 eV, against 0.59 eV without it."]}}